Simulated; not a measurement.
{"formula": "Ti6ON", "space_group": "P-31c", "property": "electric field gradients and quadrupole couplings", "method": {"name": "r²SCAN", "program": "dft", "known_error": "In our tests on 74 crystals, 83 quadrupole couplings of various elements lay typically 10% from the measured ones, and within 25% four times in five, though small ones can be far off."}, "notes": ["The gradients are for atoms at rest. Vzz is the tensor's principal value of largest size. A coupling is the size of eQVzz/h, for the isotope's tabulated quadrupole moment Q (Stone, IAEA, INDC(NDS)-0833, 2021)."], "caution": "Some of these results are doubtful; see the notes after them.", "structure": {"cell": {"a": 5.15, "c": 9.47}, "sites": [["Ti", "12i", 0.0071, 0.3307, 0.1195], ["O", "2c", "1/3", "2/3", 0.25], ["N", "2a", 0, 0, 0.25]], "relaxed_in": "r²SCAN", "starting_structure": "a calculated one, made by putting other elements into a structure from the Materials Project or the Crystallography Open Database and relaxing it with the learned potential PET-OMat"}, "values": {"sites": {"Ti": {"Vzz_1e21_V_per_m2": -3.08, "asymmetry": 0.96, "isotope": "49Ti", "quadrupole_coupling_size_MHz": 18.4, "highest_NQR_line_MHz": 3.55}, "O": {"Vzz_1e21_V_per_m2": -0.31, "asymmetry": 0.0, "isotope": "17O", "quadrupole_coupling_size_MHz": 0.191, "highest_NQR_line_MHz": 0.057}, "N": {"Vzz_1e21_V_per_m2": -0.41, "asymmetry": 0.0, "Vzz_axis": "along c", "isotope": "14N", "quadrupole_coupling_size_MHz": 0.204, "highest_NQR_line_MHz": 0.153}}}, "ground_state": {"method": "r²SCAN", "program": "dft", "energy_above_hull_meV_per_atom": 15, "magnetic_order": "none"}, "notes_on_the_results": {"notes": ["By Löwdin's projections, N's p orbital along the axis of Vzz holds 1.44 electrons, and the two across it 1.43 each on average. These counts move charge from anions to cations, so they compare only between sites with like neighbours, and to about 0.03 electron. In our tests an imbalance of under 0.2 electron followed the gradient poorly.", "At Ti and O, a coarser mesh of k-points may change the gradient by up to a quarter, or by 0.04 × 10²¹ V/m² where it is small.", "Where the asymmetry is near 1, Vzz's sign and axis say little."]}, "run_times": {"this_property": ["r²SCAN single point with electric field gradients, 2 runs (16 atoms): 9 s (600 k-points) and 14 s (1,183 k-points) on 16 vCPUs (AMD EPYC).", "r²SCAN single point (16 atoms, 600 k-points): 10 s on 16 vCPUs (AMD EPYC).", "Together these used 8.8 vCPU-minutes."]}}